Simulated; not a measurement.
{"formula": "KTlMg2F6", "space_group": "P4/mmm", "property": "refractive index and optical absorption", "method": {"name": "r²SCAN by independent particles, moved to HSE06's gap, without excitons, local fields, phonons or spin–orbit coupling", "program": "dft", "known_error": "In our tests on 54 crystals with direct gaps over 1.2 eV, it missed the refractive index measured below the gap by 3% on average, while Abbe numbers were about a quarter too high, and absorption near the edge was often only half the measured."}, "notes": ["If p, d or f levels of Tl form a band edge, spin–orbit coupling mixes them, which can shrink the spread between polarisations.", "The onsets share the error of HSE06's gap. In our tests on ten halides of Tl or Pb, HSE06 without spin–orbit coupling missed the measured gap by 0.3 eV on average, either way.", "In our tests on five halides of Tl or Pb, HSE06's gap with the coupling was 0.4 to 1.0 eV narrower than the measured one.", "The remaining notes are on the crystal's structure and ground state.", "Without spin–orbit coupling, the gap in r²SCAN of a halide of Tl or Pb is typically about 10% too narrow.", "With spin–orbit coupling a gap in r²SCAN is usually too narrow, so it needn't be nearer the real one than the gap without."], "caution": "Some of these results are doubtful; see the notes after them.", "structure": {"cell": {"a": 4.03, "c": 8.068}, "sites": [["K", "1a", 0, 0, 0], ["Tl", "1b", 0, 0, 0.5], ["Mg", "2h", 0.5, 0.5, 0.2462], ["F", "1c", 0.5, 0.5, 0], ["F", "1d", 0.5, 0.5, 0.5], ["F", "4i", 0, 0.5, 0.2416]], "relaxed_in": "r²SCAN", "starting_structure": "a calculated one, made by putting other elements into a structure from the Materials Project or the Crystallography Open Database and relaxing it with the learned potential PET-OMat"}, "values": {"refractive_index_at_long_wavelengths": 1.61, "electronic_permittivity": 2.59, "refractive_index_at_589_nm": 1.63, "refractive_index_at_589_nm_by_polarisation": {"across c": 1.63, "along c": 1.62}, "birefringence_at_long_wavelengths": 0.011, "birefringence_at_589_nm": 0.013, "abbe_number": 45, "onset_of_direct_absorption_at_1_per_μm_eV": 5.83, "onset_above_band_gap_eV": 0.01, "onset_of_direct_absorption_at_10_per_μm_eV": 5.85, "direct_absorption_at_589_nm_per_μm": 0, "efficiency_of_an_ideal_solar_cell_0.5_μm_thick_by_direct_absorption_percent": 0.0}, "ground_state": {"method": "r²SCAN", "program": "dft", "energy_above_hull_meV_per_atom": 0, "magnetic_order": "none"}, "notes_on_the_results": {"notes": ["Every transition is moved up by 0.64 eV, which makes the least direct gap 5.83 eV, as in HSE06. That is also its band gap.", "The transition across r²SCAN's least direct gap, at X, is allowed: its Kane energy 2|p|²/m is 4.00 eV, as a mean over polarisations (6.0 across c and 0.00 along c).", "Some polarisation reaches 1 per μm at 5.83 eV, and at 7.05 eV all of them do, a spread of 1.21 eV. By axis, it is first reached at 5.83 eV across c and 7.05 eV along c.", "Up to 13 eV, the mean ε₂, smoothed by 0.1 eV, has peaks of 3.3 at 7.6 eV and 2.4 at 9.2 eV.", "Spin–orbit coupling, which is left out, narrows the least direct gap by 0.29 eV, and may move the onsets by as much."]}, "run_times": {"this_property": ["HSE06 single point with band energies (10 atoms, 75 k-points, bands at 3 k-points): 9 s on 16 vCPUs (AMD EPYC).", "r²SCAN single point with independent-particle optics (10 atoms, 128 k-points, 72 bands, k·p interpolation between the k-points): 29 s on 4 vCPUs (Intel Xeon).", "r²SCAN single point with independent-particle optics (10 atoms, 128 k-points, 1 k-point for the optics, 19 empty bands): 12 s on 4 vCPUs (Intel Xeon).", "Together these used 5.1 vCPU-minutes."]}}